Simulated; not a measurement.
{"formula": "BaSrRh2Sn2", "space_group": "P4mm", "property": "relaxed structure and formation energy", "method": {"name": "r²SCAN", "program": "dft", "known_error": "On alloys and other crystals with few anions or none in our tests, it missed measured formation enthalpies by 0.05 eV per atom and volumes by 1.5% on average. Its competing phases and elements may have used any of our builds. Put on one zero, their energies agreed within 0.13 meV per atom in nine of ten, but about one magnetic run in fifty ended in another state."}, "notes": ["A learned potential took the relaxation's first steps, and DFT finished it. No distortion of lower symmetry was looked for, except any that an order of spins or orbitals brings, so the crystal may be unstable against one.", "The values with spin–orbit coupling rest on a further run, with no atom moved and the spins started along c. All the others leave it out.", "The hull is built from a list of measured and predicted phases of these elements, in the same method. Most of those were relaxed by a learned potential and then loosely by DFT, which in a few left the potential's cell as it was.", "In our tests the cohesive energies of 22 transition metals missed by 0.4 eV per atom on average, and a compound carries its elements' errors in proportion.", "The states at the Fermi level are averaged over about 0.1 eV.", "A label such as Sn1 counts that element's sites, in the structure's order.", "The formation energy is relative to bcc Ba, fcc Sr (ferromagnetic in r²SCAN, unlike the real metal; the moments lower that metal by about 8 meV per Sr atom), fcc Rh and grey Sn.", "Our list of phases has no other structure of this formula, so none was compared.", "r²SCAN puts grey tin, the reference for Sn, about 0.1 eV per atom too far below white tin, the metal (against the real difference in Mehl et al., arXiv:2010.07168). So a metal's formation energy can be about 0.1 eV too high for each Sn atom, as our fit to measured intermetallics also finds, with a wide scatter. That changes its energy above the hull only where elemental Sn is a competing phase."], "caution": "Some of these results are doubtful; see the notes after them.", "values": {"formation_energy_eV_per_atom": -0.657, "energy_above_hull_meV_per_atom": 29, "cohesive_energy_eV_per_atom": 4.2, "band_gap_eV": 0.0, "states_at_fermi_level_per_eV_per_atom": 0.92, "unenhanced_sommerfeld_coefficient_mJ_per_K2_per_mol_of_atoms": 2.16, "density_g_per_cm3": 6.67, "volume_Å3_per_atom": 27.72, "magnetic_order": "ferromagnetic", "kind_of_order_is_decided_in_this_method": false, "net_moment_μB_per_formula_unit": 0.35, "formation_energy_with_spin_orbit_eV_per_atom": -0.656, "band_gap_with_spin_orbit_eV": 0.0, "states_at_fermi_level_with_spin_orbit_per_eV_per_atom": 0.93, "dimensions_of_bonding": 3, "is_polar": true, "nearest_neighbours_Å": {"Rh–Sn": 2.67, "Sr–Rh": 3.25, "Ba–Rh": 3.46}, "neighbours": {"Ba": "4 Rh at 3.46 Å, 6 Sn (4 at 3.49, 1 at 3.87 and 1 at 3.94 Å) and 4 Sr at 4.40 Å", "Sr": "4 Rh at 3.25 Å, 6 Sn (4 at 3.39, 1 at 3.63 and 1 at 4.19 Å) and 4 Ba at 4.40 Å", "Rh": "4 Sn (2 at 2.67 and 2 at 2.68 Å), 2 Sr at 3.25 Å, 4 Rh at 3.26 Å and 2 Ba at 3.46 Å", "Sn1": "4 Rh at 2.68 Å, 4 Sr at 3.39 Å and 2 Ba at 3.87 and 3.94 Å", "Sn2": "4 Rh at 2.67 Å, 4 Ba at 3.49 Å and 2 Sr at 3.63 and 4.19 Å"}, "lowest_mixture_of_other_formulas": [{"formula": "BaRhSn", "space_group": "P2_1/c", "share_of_atoms": 0.5, "formation_energy_eV_per_atom": -0.675, "structure_is_from": "OQMD"}, {"formula": "Sr3Rh4Sn4", "space_group": "I-43m", "share_of_atoms": 0.306, "formation_energy_eV_per_atom": -0.705, "structure_is_by_analogy": true}, {"formula": "Sr3Rh2Sn2", "space_group": "Pbcm", "share_of_atoms": 0.194, "formation_energy_eV_per_atom": -0.683, "structure_is_from": "Alexandria"}], "energy_above_that_mixture_meV_per_atom": 29}, "structure": {"cell": {"a": 4.613, "c": 7.818}, "sites": [["Ba", "1a", 0, 0, 0], ["Sr", "1b", 0.5, 0.5, 0.3785], ["Rh", "2c", 0.5, 0, 0.6706], ["Sn", "1a", 0, 0, 0.4954], ["Sn", "1b", 0.5, 0.5, 0.8428]], "relaxed_in": "r²SCAN", "before_relaxation": {"source": "a calculated one from the Open Quantum Materials Database", "space_group": "P4mm", "cell": {"a": 4.598, "c": 7.972}, "sites": [["Ba", "1a", 0, 0, 0], ["Sr", "1b", 0.5, 0.5, 0.3756], ["Rh", "2c", 0.5, 0, 0.6677], ["Sn", "1a", 0, 0, 0.4898], ["Sn", "1b", 0.5, 0.5, 0.8427]]}}, "notes_on_the_results": {"notes": ["The magnetic order is undecided, since the lowest states are too close to rank with confidence. DFT often gives a metal weak moments that the real one lacks, so this one's may not be real."]}, "run_times": {"relaxation_and_ground_state": ["The learned potential PET-MAD, first guess at the structure, which DFT may not use (6 atoms): 11 s on 4 vCPUs (AMD EPYC).", "r²SCAN single point, 9 runs: from 9 s (6 atoms, 75 k-points, spin-polarised) to 40 s (6 atoms, 512 k-points, spin-polarised) on 4 vCPUs (AMD EPYC), summing to 3.7 min.", "r²SCAN single point, 3 runs (12 atoms, spin-polarised): from 13 s (128 k-points, light settings) to 26 s (256 k-points) on 16 vCPUs (AMD EPYC), summing to 53 s.", "r²SCAN relaxation (6 atoms, 216 k-points, spin-polarised, 8 steps): 28 s on 16 vCPUs (AMD EPYC).", "r²SCAN single point with band energies (6 atoms, 512 k-points, bands at 144 k-points, spin-polarised): 18 s on 16 vCPUs (AMD EPYC).", "r²SCAN single point with density of states (6 atoms, 128 k-points, 1,024-point k-mesh for the density of states, spin-polarised): 51 s on 4 vCPUs (AMD EPYC).", "r²SCAN+SOC single point with density of states (6 atoms, 128 k-points, 1,024-point k-mesh for the density of states): 32 s on 16 vCPUs (AMD EPYC).", "Together these used 54 vCPU-minutes."]}}